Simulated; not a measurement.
{"formula": "Mg5PdAu2", "space_group": "Pbam", "property": "optical response and colour of a metal", "method": {"name": "r²SCAN", "program": "dft", "known_error": "In our tests on 21 metals, its reflectance near 633 nm missed the measured one by 4 percentage points in the median, but by 19 to 28 in copper, TiN and AuAl₂, and in an earlier test by 38 in VN."}, "notes": ["The spectrum is that of independent particles, without local fields or spin–orbit coupling. The free electrons' damping isn't calculated, but taken as 0.1 eV. The transitions between bands are smeared by 0.1 eV, and their lifetimes, which would smooth peaks and dips, are left out.", "A reflectance is a flat surface's at normal incidence, and the colour is that of its mirror reflection in daylight. They and ε are means over polarisations. The film is free-standing and has that mean ε, and the sunlight is AM1.5G. The sphere is far smaller than the wavelength, and a value for a range is a mean over photon energy.", "r²SCAN puts the filled d bands of Au too high, so any transitions from them begin too low, in a true metal by some tenths of an eV.", "The lowest plasmon is taken as the first energy at which ε₁ rises through zero with an ε₂ under 2, or under 5 if that zero is sharp. The strongest peak of energy loss can lie far higher. Over 8 eV ε₁ often grazes zero, so the plasmon can be many eV wide, and another zero could have counted. Its energy hasn't been tested against measurement."], "values": {"unscreened_plasma_energy_of_free_electrons_eV": 6.53, "least_unscreened_plasma_energy_over_polarisations_eV": 6.32, "polarisation_of_plasmon_and_onset": "none, as they are those of the mean ε", "lowest_plasmon_eV": 9.14, "interband_onset_eV": null, "reflectance_percent": {"450 nm": 70, "550 nm": 80, "633 nm": 83, "650 nm": 83}, "permittivity_at_633_nm": {"ε1": -20, "ε2": 10}, "interband_ε2": {"0.5 eV": 113, "0.75 eV": 67, "1 eV": 44, "1.25 eV": 28, "1.5 eV": 16, "2 eV": 9.1, "3 eV": 5.6, "5 eV": 2.9}, "plasmonic_quality_−ε1/ε2_at_633_nm": 2.0, "colour_CIELAB": {"L*": 92, "a*": 0, "b*": 8, "C*": 8}, "sunlight_absorbed_by_an_opaque_piece_percent": 18, "daylight_through_a_10_nm_film_percent": 34, "width_of_hyperbolic_range_eV": 0.0, "absorption_of_a_small_sphere_in_water_um2_per_um3": {"400 to 700 nm": 18, "700 to 1350 nm": 1.7}, "mean_interband_ε2_from_800_to_2500_nm": 48}, "structure": {"cell": {"a": 5.74, "b": 11.196, "c": 4.445}, "sites": [["Mg", "2a", 0, 0, 0], ["Mg", "4g", 0.1076, 0.2669, 0], ["Mg", "4h", 0.1719, 0.6073, 0.5], ["Pd", "2c", 0, 0.5, 0], ["Au", "4h", 0.1583, 0.8634, 0.5]], "relaxed_in": "r²SCAN", "starting_structure": "a calculated one from the Alexandria database"}, "ground_state": {"method": "r²SCAN", "program": "dft", "energy_above_hull_meV_per_atom": 33, "magnetic_order": "none"}, "notes_on_the_results": {"notes": ["The free electrons' plasma energy is 6.53 eV (6.3 along a, 6.5 along b and 6.7 along c). With the transitions between bands, the lowest plasmon lies at 9.14 eV, where the mean ε₁ rises through zero and ε₂, with the free electrons' part, is 1.5.", "The mean ε₂ of the transitions between bands is already over 1 at 0.3 eV, the lowest energy that is looked at, so no onset is given. A clear window, in which it stays under 1 just above the plasmon, is looked for only where the plasmon lies under 5 eV.", "At 633 nm, depending on the polarisation, it reflects 82% along a, 85% along b and 81% along c, a contrast of 3 points by the unrounded values.", "Between 0.5 and 5 eV, a small sphere of it in water absorbs with its most prominent peak at 4.72 eV, where its cross-section for each volume is 158 μm² per μm³ and ε is −2.5 + 2.8i for the polarisation that absorbs most. The sphere's plasmon needs ε₁ near −3.5 and a small ε₂."]}, "run_times": {"this_property": ["r²SCAN single point with independent-particle optics (16 atoms, 210 k-points, 105-point k-mesh for the optics, 204 bands, k·p interpolation between the k-points): 3.2 min on 4 vCPUs (AMD EPYC)."]}}